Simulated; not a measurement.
{"formula": "Pd8CuSi2", "space_group": "C2/m", "property": "electric field gradients and quadrupole couplings", "method": {"name": "r²SCAN", "program": "our DFT code", "known_error": "In our tests on 74 crystals, 83 quadrupole couplings of various elements lay typically 10% from the measured ones, and within 25% four times in five, though small ones can be far off."}, "notes": ["The gradients are for atoms at rest. Vzz is the tensor's principal value of largest size. A coupling is the size of eQVzz/h, for the isotope's tabulated quadrupole moment Q (Stone, IAEA, INDC(NDS)-0833, 2021). A site's number counts its element's sites in the structure's order."], "caution": "Some of these results are doubtful; see the notes after them.", "values": {"sites": {"Pd1": {"Vzz_1e21_V_per_m2": -3.41, "asymmetry": 0.64, "isotope": "105Pd", "quadrupole_coupling_size_MHz": 54.4, "highest_NQR_line_MHz": 15.3}, "Pd2": {"Vzz_1e21_V_per_m2": 1.73, "asymmetry": 0.22, "isotope": "105Pd", "quadrupole_coupling_size_MHz": 27.6, "highest_NQR_line_MHz": 8.2}, "Pd3": {"Vzz_1e21_V_per_m2": 1.93, "asymmetry": 0.88, "isotope": "105Pd", "quadrupole_coupling_size_MHz": 30.8, "highest_NQR_line_MHz": 8.31}, "Pd4": {"Vzz_1e21_V_per_m2": 5.7, "asymmetry": 0.55, "isotope": "105Pd", "quadrupole_coupling_size_MHz": 91.0, "highest_NQR_line_MHz": 25.9}, "Cu": {"Vzz_1e21_V_per_m2": -1.33, "asymmetry": 0.46, "Vzz_axis": "at 52° to its shortest bond (to Pd)", "isotope": "63Cu", "quadrupole_coupling_size_MHz": 7.09, "highest_NQR_line_MHz": 3.67}, "Si": {"Vzz_1e21_V_per_m2": -0.75, "asymmetry": 0.89}}}, "structure": {"cell": {"a": 14.434, "b": 3.944, "c": 5.941, "beta": 110.08}, "sites": [["Pd", "4i", 0.0951, 0, 0.4707], ["Pd", "4i", 0.1748, 0, 0.9623], ["Pd", "4i", 0.3035, 0, 0.6914], ["Pd", "4i", 0.4683, 0, 0.2361], ["Cu", "2a", 0, 0, 0], ["Si", "4i", 0.3182, 0, 0.3072]], "relaxed_in": "r²SCAN", "starting_structure": "a calculated one from the Alexandria database"}, "ground_state": {"method": "r²SCAN", "program": "our DFT code", "energy_above_hull_meV_per_atom": 43, "magnetic_order": "none"}, "notes_on_the_results": {"notes": ["By Löwdin's projections, Cu's d orbitals hold 9.77 electrons, and dxy + dx²−y² − (dxz + dyz)/2 − dz² is +0.01, with z along the axis of Vzz. These counts move charge from anions to cations, so they compare only between sites with like neighbours, and to about 0.03 electron. A positive imbalance makes Vzz more positive, but uneven p orbitals, which aren't counted, often outweigh it.", "The gradient at Pd1, Pd2, Pd3 and Pd4 is what is left of large parts that cancel. In our repeats of gradients over 0.3 × 10²¹ V/m² that passed our other checks, our DFT code's and VASP's sizes differed by over a quarter at 3 of 36 sites of Pd and 12 of 55 of Pt.", "At Pd1, Pd2, Pd3, Pd4 and Si, a coarser mesh of k-points may change the gradient by up to a quarter, or by 0.04 × 10²¹ V/m² where it is small.", "Where the asymmetry is near 1, Vzz's sign and axis say little."]}, "run_times": {"this_property": ["Our DFT code, r²SCAN single point with electric field gradients, 2 runs (11 atoms): 18 s (588 k-points) and 33 s (1,296 k-points) on 16 vCPUs (AMD EPYC).", "Our DFT code, r²SCAN single point (11 atoms, 588 k-points): 21 s on 16 vCPUs (AMD EPYC).", "Together these used 19 vCPU-minutes."]}}